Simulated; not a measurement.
{"formula": "Y4PtAl", "space_group": "F-43m", "property": "plasma frequency and Fermi velocity", "method": {"name": "r²SCAN", "program": "The DFT code and BoltzTraP2 26.3.1", "known_error": "In our tests on 28 metals, its plasma frequencies missed the measured ones by 13% in the median and were mostly too high, most of all in the magnets Fe and FeSn, at 1.7 and 2.6 times the measured."}, "notes": ["BoltzTraP2 interpolated the bands from 560 irreducible k-points. The sums over the Fermi surface are at 300 K, without spin–orbit coupling. The plasma frequency is Drude's, unscreened. All electrons are taken to have one mean free path λ, which isn't calculated. Correlations that make electrons heavier are left out."], "structure": {"cell": {"a": 13.62}, "sites": [["Y", "16e", 0.1035, 0.1035, 0.1035], ["Y", "24f", 0.3129, 0, 0], ["Y", "24g", 0.557, 0.25, 0.25], ["Pt", "16e", 0.893, 0.893, 0.893], ["Al", "16e", 0.3279, 0.3279, 0.3279]], "relaxed_in": "r²SCAN", "starting_structure": "a calculated one from the Alexandria database"}, "values": {"plasma_frequency_eV": 1.65, "rms_fermi_velocity_1e5_m_per_s": 1.7, "resistivity_times_mean_free_path_1e-16_ohm_m2": 33.1}, "ground_state": {"method": "r²SCAN", "program": "dft", "energy_above_hull_meV_per_atom": 0, "magnetic_order": "none"}, "notes_on_the_results": {"notes": ["On their own k-mesh, these sums have 0.94 states per eV and atom at the Fermi level."]}, "run_times": {"this_property": ["r²SCAN single point with band energies, 11 runs (24 atoms, 4×4×4 k-mesh): from 11 s (bands at 10 k-points) to 3.3 min (bands at 560 k-points) on 16 vCPUs, summing to 19 min.", "BoltzTraP2, band interpolation and Boltzmann transport, 6 runs (24 atoms): from 3 s (12 bands, 10 irreducible k-points) to 11 s (13 bands, 560 irreducible k-points) on 4 vCPUs, summing to 31 s.", "Together these used 5.0 vCPU-hours."]}}